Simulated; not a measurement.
{"formula": "C11H11NO4", "space_group": "P-1", "property": "Bader charges", "method": {"name": "r²SCAN+rVV10, with Bader's analysis of the density", "program": "our DFT code", "known_error": "In our tests on over 100 crystals, our DFT code's and VASP's mean charges of an element differed by 0.01 e in the median, and by about 0.3 e at most, in perchlorates, where our DFT code's match a calculation with all the electrons."}, "notes": ["Sites are numbered by element in the order of the structure's list, and are given only where an element's atoms differ by 0.05 e or more.", "A Bader charge is not an oxidation state: in a salt it's usually smaller, and in an alloy it also counts how the atoms share the space.", "Our own script averages the atoms' charges, and gives any maximum of the density on a bond between two like atoms of a non-metal or metalloid to those atoms.", "The remaining notes are on the crystal's structure and ground state.", "In a crystal of molecules, the gap in r²SCAN+rVV10 was typically 35 to 45% narrower than by G₀W₀ in our tests."], "structure": {"cell": {"a": 6.506, "b": 7.769, "c": 9.5, "alpha": 75.56, "beta": 87.7, "gamma": 78.25}, "sites": [["C", "2i", 0.1804, 0.3605, 0.2301], ["C", "2i", 0.1793, 0.3517, 0.376], ["C", "2i", 0.2116, 0.2031, 0.0249], ["C", "2i", 0.2138, 0.2008, 0.1813], ["C", "2i", 0.2074, 0.1647, 0.631], ["C", "2i", 0.2103, 0.1825, 0.4792], ["C", "2i", 0.2382, 0.9949, 0.723], ["C", "2i", 0.2474, 0.0247, 0.4253], ["C", "2i", 0.2774, 0.8366, 0.6715], ["C", "2i", 0.2854, 0.8495, 0.522], ["C", "2i", 0.3104, 0.6536, 0.7749], ["H", "2i", 0.06, 0.1799, -0.0042], ["H", "2i", 0.1593, 0.4888, 0.1496], ["H", "2i", 0.1569, 0.4756, 0.4129], ["H", "2i", 0.1837, 0.2855, 0.672], ["H", "2i", 0.2334, 0.3345, 0.9593], ["H", "2i", 0.2343, 0.9775, 0.8397], ["H", "2i", 0.2753, 0.9243, 0.239], ["H", "2i", 0.3351, 0.0967, 0.0014], ["H", "2i", 0.3219, 0.7357, 0.0525], ["H", "2i", 0.3496, 0.5987, 0.5629], ["H", "2i", 0.4449, 0.6647, 0.199], ["O", "2i", 0.2929, 0.6389, 0.9079], ["O", "2i", 0.3267, 0.7048, 0.468], ["O", "2i", 0.3327, 0.7618, 0.1472], ["O", "2i", 0.3543, 0.5179, 0.7164], ["N", "2i", 0.2475, 0.0412, 0.279]], "relaxed_in": "r²SCAN+rVV10", "starting_structure": "a measured one from the Crystallography Open Database"}, "values": {"mean_charges_e": {"C": 0.3, "H": 0.28, "O": -1.26, "N": -1.37}, "charges_of_unlike_sites_e": {"C1": 0.02, "C2": -0.02, "C3": -0.03, "C4": 0.54, "C5": -0.01, "C6": 0.01, "C7": -0.03, "C8": 0.46, "C9": -0.03, "C10": 0.67, "C11": 1.72, "H1": 0.06, "H2": 0.13, "H3": 0.11, "H4": 0.09, "H5": 0.11, "H6": 0.07, "H7": 0.56, "H8": 0.05, "H9": 0.63, "H10": 0.65, "H11": 0.63, "O1": -1.28, "O2": -1.22, "O3": -1.27, "O4": -1.26}, "mean_basin_volumes_Å3": {"C": 9.0, "H": 4.5, "O": 16.8, "N": 12.5}}, "ground_state": {"method": "r²SCAN+rVV10", "program": "our DFT code", "energy_above_hull_meV_per_atom": 146, "magnetic_order": "none"}, "run_times": {"this_property": ["Our DFT code, r²SCAN+rVV10 single point with Bader charges (54 atoms, 96 k-points): 41 s on 16 vCPUs (AMD EPYC)."]}}